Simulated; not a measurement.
{"formula": "PdCrO2", "space_group": "R-3m", "property": "relaxed structure and formation energy", "method": {"name": "r²SCAN+U (U = 1 eV on Cr)", "program": "dft", "known_error": "On oxides and halides with a U in our tests, it missed measured formation enthalpies by 0.03 eV per atom and volumes by 1% on average. Its competing phases and elements may have used any of our builds. Put on one zero, their energies agreed within 0.13 meV per atom in nine of ten, but about one magnetic run in fifty ended in another state."}, "notes": ["A learned potential took the relaxation's first steps, and DFT finished it. No distortion of lower symmetry was looked for, except any that an order of spins or orbitals brings, so the crystal may be unstable against one.", "The hull is built from a list of measured and predicted phases of these elements, in the same method. Most of those were relaxed by a learned potential and then loosely by DFT, which in a few left the potential's cell as it was.", "The energies of the metals with a U, and of O₂, F₂ and Cl₂, each have a shift that is fitted to measured formation enthalpies.", "The states at the Fermi level are averaged over about 0.1 eV.", "The formation energy is relative to fcc Pd (ferromagnetic in r²SCAN, unlike the real metal; the moments lower that metal by about 10 meV per Pd atom), Cr's fitted energy and O₂'s fitted energy.", "Our list of phases has no other structure of this formula, so none was compared.", "A non-collinear magnetic order, of which none was calculated, may be lower.", "r²SCAN+U can choose the wrong magnetic order, or give one to a crystal that really has none."], "caution": "Some of these results are doubtful; see the notes after them.", "structure": {"cell": {"a": 2.929, "c": 18.145}, "sites": [["Pd", "3a", 0, 0, 0], ["Cr", "3b", 0, 0, 0.5], ["O", "6c", 0, 0, 0.1106]], "relaxed_in": "r²SCAN+U (U = 1 eV on Cr)", "before_relaxation": {"source": "a calculated one from the Materials Project", "space_group": "R-3m", "cell": {"a": 2.944, "c": 18.058}, "sites": [["Pd", "3a", 0, 0, 0], ["Cr", "3b", 0, 0, 0.5], ["O", "6c", 0, 0, 0.1113]]}}, "values": {"formation_energy_eV_per_atom": -1.67, "energy_above_hull_meV_per_atom": 0, "band_gap_eV": 0.0, "states_at_fermi_level_per_eV_per_atom": 0.13, "unenhanced_sommerfeld_coefficient_mJ_per_K2_per_mol_of_atoms": 0.3, "density_g_per_cm3": 7.04, "volume_Å3_per_atom": 11.24, "magnetic_order": "antiferromagnetic", "kind_of_order_is_decided_in_this_method": true, "net_moment_μB_per_formula_unit": 0.0, "dimensions_of_bonding": 3, "is_polar": false, "nearest_neighbours_Å": {"Cr–O": 1.97, "Pd–O": 2.01}, "neighbours": {"Pd": "2 O at 2.01 Å (180° apart) and 6 Pd at 2.93 Å", "Cr": "6 O at 1.97 Å [CrO₆ octahedron, angles 84 to 96°]", "O": "3 Cr at 1.97 Å and 1 Pd at 2.01 Å"}, "shortest_distances_of_other_pairs_Å": {"Cr–Cr": 2.93, "Pd–Cr": 3.46}, "lowest_mixture_of_other_formulas": [{"formula": "Cr2O3", "space_group": "R-3c", "share_of_atoms": 0.625, "formation_energy_eV_per_atom": -2.375, "structure_is_from": "the Materials Project"}, {"formula": "PdO", "space_group": "P4_2/mmc", "share_of_atoms": 0.25, "formation_energy_eV_per_atom": -0.66, "structure_is_from": "the Materials Project"}, {"formula": "Pd", "share_of_atoms": 0.125}], "energy_above_that_mixture_meV_per_atom": -21}, "measured": ["The measured magnetic order is antiferromagnetic, in a commensurate 120° pattern, at 2 K, by neutron diffraction, on a single crystal (Takatsu et al., arXiv:1403.2804, 2014).", "The measured ordered moment of its Cr atoms is 2.2 μB, at 2 K, by neutron diffraction, on a single crystal (Takatsu et al., arXiv:1403.2804, 2014).", "The measured Néel temperature is 37.5 K, by heat capacity, on a polycrystal (Takatsu et al., arXiv:0903.5206, 2009).", "The measured direction of the moments is in a plane that contains c, in a 120° pattern, at 2 K, by neutron diffraction, on a single crystal (Takatsu et al., arXiv:1403.2804, 2014).", "The measured Weiss temperature is about −500 K, fitted from 250 to 350 K, by magnetic susceptibility, on a powder (Takatsu et al., arXiv:0903.5206, 2009).", "The measured resistivity is 8.2 μΩ cm, in the basal plane, at 295 K, from the resistance of cut bars, on single crystals (Hicks et al., arXiv:1504.08104, 2015).", "The measured Sommerfeld coefficient is 1.4 ± 0.2 mJ/K² per mole of formula units, in the antiferromagnetic state, from 0.35 to 4 K, by heat capacity, on a polycrystal (Takatsu et al., arXiv:0903.5206, 2009).", "A real order can be non-collinear, or repeat over a longer distance than any of the few arrangements that are calculated.", "An ordered moment that is measured by neutrons includes the orbital part, and in an antiferromagnet is lowered by zero-point fluctuations of the spins, while a calculated one is the spin within a sphere.", "Measured: band gap 0 eV (delafossite, paramagnetic, metallic, no gap)."], "notes_on_the_results": {"notes": ["Through its 6 O, Cr shares edges with 6 Cr. That count leaves out Pd.", "The relaxed crystal is itself among the listed phases, one from the Materials Project, and the Materials Project or the COD lists a sample in its space group.", "In its magnetic order, a distortion strains the crystal by up to 0.4% and shifts atoms by up to 0.02 Å, which is averaged out in the structure that is given.", "Occupations of the d shells' natural orbitals, out of 1 for each spin, with U = 1 eV on Cr: Cr, majority 0.98, 0.97 × 2, 0.32 × 2 and minority 0.25 × 2, 0.10 × 2, 0.08.", "The electrons with a U may settle in several states, and this is the lowest that a search found in this cell.", "Its electrons could fill whole bands, but these overlap the next by at least 0.87 eV.", "The crystal comes out as a metal with its U, which suits insulators: a U favours moments, and an order of charges or orbitals that would open a gap can be missed."]}, "run_times": {"relaxation_and_ground_state": ["r²SCAN+U single point, 13 runs: from 5 s (4 atoms, 256 k-points, spin-polarised) to 13 s (8 atoms, 392 k-points, spin-polarised, light settings) on 4 vCPUs (AMD EPYC), summing to 1.8 min.", "r²SCAN+U single point, 9 runs (spin-polarised): from 10 s (16 atoms, 196 k-points, light settings) to 90 s (16 atoms, 1,568 k-points) on 16 vCPUs (AMD EPYC), summing to 4.2 min.", "r²SCAN+U search for the lowest filling of the orbitals, 2 runs (spin-polarised, light settings): 3 s (4 atoms, 50 k-points) and 9 s (16 atoms, 20 k-points) on 4 vCPUs (AMD EPYC).", "r²SCAN+U relaxation (4 atoms, 1,024 k-points, spin-polarised, 6 steps): 16 s on 4 vCPUs (AMD EPYC).", "r²SCAN+U relaxation, 5 runs (spin-polarised): from 15 s (8 atoms, 384 k-points, 5 steps) to 24 s (16 atoms, 216 k-points, 5 steps) on 16 vCPUs, summing to 1.7 min.", "r²SCAN+U single point with band energies (16 atoms, 1,568 k-points, bands at 344 k-points, spin-polarised): 2.4 min on 16 vCPUs (Intel Xeon).", "Together these used 2.4 vCPU-hours."]}}